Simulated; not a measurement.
{"formula": "CeCo3B2", "space_group": "P6/mmm", "property": "sound speeds, the Debye temperature, and rough estimates of the thermal conductivity", "method": {"name": "Christoffel's equation for sound, starting from the crystal as relaxed in PBE", "program": "dft", "run_in": "PBE", "by_quantity": ["Debye temperature, longitudinal speed of sound, transverse speed of sound: PBE, from the elastic constants"], "in_general": "The elastic constants, from strained cells in the ground state's own method, give the speeds and the Debye temperature. Cahill's model gives the conductivity of a glass, and Slack's formula a rough one for the crystal, with no scattering calculated and the anharmonicity guessed from Poisson's ratio. In our test on 51 measured crystals, with r²SCAN's elastic constants, Slack's was typically off by a factor of 2.6, either way. The ground state's own program gives the stresses. Our own scripts fit the elastic constants to them, and apply the published formulas."}, "values": {"longitudinal_sound_speed_of_a_polycrystal_in_km/s": 6.54, "shear_sound_speed_of_a_polycrystal_in_km/s": 3.67, "Debye_mean_of_the_sound_speeds_in_km/s": 4.07, "highest_sound_speed_in_any_direction_in_km/s": 6.74, "lowest_sound_speed_in_any_direction_in_km/s": 3.26, "acoustic_impedance_of_a_polycrystal_in_MRayl": 55.5, "Debye_temperature_from_the_elastic_constants_in_K": 544, "least_lattice_thermal_conductivity_at_300_K_by_Cahill's_model_in_W/(m_K)": 1.27, "lattice_thermal_conductivity_at_300_K_by_Slack's_formula_in_W/(m_K)": null}, "structure": {"cell": {"a": 5.037, "c": 3.017}, "sites": [["Ce", "1a", 0, 0, 0], ["Co", "3g", 0.5, 0, 0.5], ["B", "2c", "1/3", "2/3", 0]], "relaxed_in": "PBE", "starting_structure": "a measured one from the Crystallography Open Database"}, "notes_on_the_results": {"notes": ["Sound, from the elastic constants by the DFT code's PBE: in a polycrystal 6.54 km/s lengthwise and 3.67 in shear, from a bulk modulus of 211 GPa, a shear modulus of 114 GPa and a density of 8.48 g/cm³. Its acoustic impedance is 55.5 MRayl.", "The three waves' speeds in km/s are 6.74, 4.13 and 3.64 along a; 5.95, 3.64 and 3.64 along c. Over all directions they range from 3.26 to 6.74.", "Debye temperature: 544 K, from a mean speed of 4.07 km/s, which is over the single crystal's directions and weights the slowest waves most.", "Cahill's model gives 1.27 W/(m K) at 300 K for the conductivity that its lattice would have as a glass, which is roughly the least that it could have.", "In PBE it is a metal, whose electrons carry and scatter heat, so Slack's estimate is left out."]}, "run_times": {"this_calculation": ["PBE relaxation in a fixed cell for the elastic constants, 4 runs (6 atoms, 4,312 k-points): from 4 s (1 step) to 36 s (3 steps) on 16 vCPUs (AMD EPYC), summing to 75 s."]}}